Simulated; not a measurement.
{"formula": "Sc5PS4", "space_group": "Immm", "property": "plasma frequency and Fermi velocity", "method": {"name": "r²SCAN", "program": "The DFT code and BoltzTraP2 26.3.1", "known_error": "In our tests on 28 metals, its plasma frequencies missed the measured ones by 13% in the median and were mostly too high, most of all in the magnets Fe and FeSn, at 1.7 and 2.6 times the measured."}, "notes": ["BoltzTraP2 interpolated the bands from 1296 irreducible k-points. The sums over the Fermi surface are at 300 K, without spin–orbit coupling. The plasma frequency is Drude's, unscreened. All electrons are taken to have one mean free path λ, which isn't calculated. Correlations that make electrons heavier are left out."], "structure": {"cell": {"a": 3.702, "b": 5.224, "c": 18.516}, "sites": [["Sc", "2a", 0, 0, 0], ["Sc", "4i", 0, 0, 0.2007], ["Sc", "4i", 0, 0, 0.4025], ["P", "2d", 0.5, 0, 0.5], ["S", "4j", 0.5, 0, 0.1011], ["S", "4j", 0.5, 0, 0.2999]], "relaxed_in": "r²SCAN", "starting_structure": "a calculated one from the Alexandria database"}, "values": {"plasma_frequency_eV": 5.62, "rms_fermi_velocity_1e5_m_per_s": 6.81, "resistivity_times_mean_free_path_1e-16_ohm_m2": 11.1, "lowest_plasma_frequency_eV": 5.22, "highest_plasma_frequency_eV": 6.06, "resistivity_times_mean_free_path_along_best_axis_1e-16_ohm_m2": 9.65, "resistivity_times_mean_free_path_along_worst_axis_1e-16_ohm_m2": 12.9}, "ground_state": {"method": "r²SCAN", "program": "dft", "energy_above_hull_meV_per_atom": 9, "magnetic_order": "none"}, "notes_on_the_results": {"notes": ["The plasma frequency is 6.06 eV along b, 5.55 along c and 5.22 along a, with a root mean square of 5.62. On their own k-mesh, these sums have 0.47 states per eV and atom at the Fermi level.", "The resistivity times λ is 9.65 × 10⁻¹⁶ Ω m² along b, 11.4 along c and 12.9 along a, with a harmonic mean of 11.1."]}, "run_times": {"this_property": ["r²SCAN single point with band energies, 7 runs (10 atoms, 288 k-points): from 9 s (bands at 76 k-points) to 24 s (bands at 1,296 k-points) on 16 vCPUs (AMD EPYC), summing to 96 s.", "BoltzTraP2, band interpolation and Boltzmann transport, 4 runs (10 atoms, 8 bands): from 6 s (507 irreducible k-points) to 13 s (1,296 irreducible k-points) on 4 vCPUs (AMD EPYC), summing to 36 s.", "Together these used 28 vCPU-minutes."]}}